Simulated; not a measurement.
{"formula": "La2MnIr3P4", "space_group": "P-4m2", "property": "magnetic moments under pressure", "method": {"name": "r²SCAN, from cells of slightly less and more volume with the shape and atoms relaxed, at 0 K", "program": "dft", "known_error": "In our tests of r²SCAN on three strongly magnetic metals, the net moment's fall with pressure was within 12% of the measured one in two of them, but three times too small in YFe₂, and in 29 crystals whose d ln m/d ln V was 1 or more, another meta-GGA found no magnetic order in half, and typically differed by a factor of two in the rest."}, "notes": ["The values leave out spin–orbit coupling.", "The remaining notes are on the crystal's structure and ground state.", "r²SCAN can give a metal moments that are too large, or that the real one lacks, and can choose the wrong order."], "values": {"log_moment_slope_with_log_volume": 0.76, "hydrostatic_bulk_modulus_GPa": 153}, "structure": {"cell": {"a": 4.233, "c": 9.643}, "sites": [["La", "2g", 0, 0.5, 0.2593], ["Mn", "1a", 0, 0, 0], ["Ir", "1b", 0.5, 0.5, 0], ["Ir", "2g", 0, 0.5, 0.6086], ["P", "1c", 0.5, 0.5, 0.5], ["P", "1d", 0, 0, 0.5], ["P", "2g", 0, 0.5, 0.8645]], "relaxed_in": "r²SCAN", "starting_structure": "a calculated one from the Alexandria database"}, "ground_state": {"method": "r²SCAN", "program": "dft", "energy_above_hull_meV_per_atom": 4, "magnetic_order": "antiferromagnetic"}, "notes_on_the_results": {"notes": ["With 2% less and more volume (steps of 0.02 in ln V), and the shape and atoms relaxed, in the same magnetic order, the pressure changes by +3.21 and −2.90 GPa, which is a bulk modulus of 153 GPa. Each 1% of volume changes a by 0.32% and c by 0.36%.", "The integral of the spin density's size, which is 0.43 μB per atom, changes by −1.57% when squeezed and by +1.47% when stretched, so d ln m/d ln V is 0.76."]}, "run_times": {"this_property": ["r²SCAN relaxation in a fixed cell, 5 runs (20 atoms, 288 k-points, spin-polarised): from 54 s (2 steps) to 1.9 min (5 steps) on 16 vCPUs (AMD EPYC), summing to 6.9 min."]}}